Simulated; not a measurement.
{"formula": "Mg2PtAu", "space_group": "P4/mmm", "property": "relaxed structure and formation energy", "method": {"name": "r²SCAN", "program": "our DFT code", "known_error": "On alloys and other crystals with few anions or none in our tests, it missed measured formation enthalpies by 0.05 eV per atom and volumes by 1.5% on average. Its competing phases and elements may have used any of our builds. Put on one zero, their energies agreed within 0.13 meV per atom in nine of ten, but about one magnetic run in fifty ended in another state."}, "notes": ["A learned potential took the relaxation's first steps, and DFT finished it. No distortion of lower symmetry was looked for, except any that an order of spins or orbitals brings, so the crystal may be unstable against one.", "The values with spin–orbit coupling rest on a further run, with no atom moved. All the others leave it out. In our tests on six compounds, our DFT code and VASP differed by 0.01 eV per atom on average in the coupling's effect on the formation energy.", "The hull is built from a list of measured and predicted phases of these elements, in the same method. Most of those were relaxed by a learned potential and then loosely by DFT, which in a few left the potential's cell as it was.", "In our tests the cohesive energies of 22 transition metals missed by 0.4 eV per atom on average, and a compound carries its elements' errors in proportion.", "The states at the Fermi level are averaged over about 0.1 eV.", "The formation energy is relative to hcp Mg, fcc Pt and fcc Au."], "values": {"formation_energy_eV_per_atom": -0.741, "energy_above_hull_meV_per_atom": 20, "cohesive_energy_eV_per_atom": 3.87, "band_gap_eV": 0.0, "states_at_fermi_level_per_eV_per_atom": 0.25, "unenhanced_sommerfeld_coefficient_mJ_per_K2_per_mol_of_atoms": 0.59, "density_g_per_cm3": 11.13, "volume_Å3_per_atom": 16.44, "magnetic_order": "none", "formation_energy_with_spin_orbit_eV_per_atom": -0.723, "band_gap_with_spin_orbit_eV": 0.0, "states_at_fermi_level_with_spin_orbit_per_eV_per_atom": 0.27, "dimensions_of_bonding": 3, "is_polar": false, "nearest_neighbours_Å": {"Mg–Au": 2.78, "Mg–Pt": 2.78}, "neighbours": {"Mg": "4 Pt at 2.78 Å, 4 Au at 2.78 Å and 2 Mg at 3.05 Å", "Pt": "8 Mg at 2.78 Å and 2 Pt at 3.05 Å", "Au": "8 Mg at 2.78 Å and 2 Au at 3.05 Å"}, "shortest_distances_of_other_pairs_Å": {"Pt–Au": 3.28}, "lowest_mixture_of_other_formulas": [{"formula": "MgAu", "space_group": "Pm-3m", "share_of_atoms": 0.5, "formation_energy_eV_per_atom": -0.61, "structure_is_from": "the Materials Project"}, {"formula": "MgPt", "space_group": "P4/mmm", "share_of_atoms": 0.5, "formation_energy_eV_per_atom": -0.912, "structure_is_by_analogy": true}], "energy_above_that_mixture_meV_per_atom": 20}, "structure": {"cell": {"a": 4.64, "c": 3.055}, "sites": [["Mg", "2e", 0, 0.5, 0.5], ["Pt", "1a", 0, 0, 0], ["Au", "1c", 0.5, 0.5, 0]], "relaxed_in": "r²SCAN", "before_relaxation": {"source": "a calculated one from the Alexandria database", "space_group": "Pmm2", "cell": {"a": 3.061, "b": 4.7, "c": 4.702}, "sites": [["Mg", "1a", 0, 0, 0], ["Mg", "1b", 0, 0.5, 0.4864], ["Pt", "1c", 0.5, 0, 0.5001], ["Au", "1d", 0.5, 0.5, 0.985]]}}, "notes_on_the_results": {"notes": ["The crystal's relaxation began in space group Pmm2 with 4 atoms in the primitive cell, and ended within 0.03 Å of the higher symmetry of space group P4/mmm.", "Another structure of this formula, one from Alexandria in space group P4/mmm too but with its atoms arranged differently, lies 8 meV per atom below the crystal. That structure has a formation energy of −0.749 eV per atom and 16.5 Å³ per atom, and is listed with 4 atoms in its primitive cell. On its own mesh of k-points, that structure's gap is zero in r²SCAN.", "No lower state came from starting with parallel spins."]}, "run_times": {"relaxation_and_ground_state": ["The learned potential PET-MAD, first guess at the structure, which DFT may not use (4 atoms): 15 s on 4 vCPUs (AMD EPYC).", "Our DFT code, r²SCAN single point, 4 runs (4 atoms): from 8 s (128 k-points, spin-polarised) to 13 s (504 k-points, spin-polarised, light settings) on 4 vCPUs (Intel Xeon), summing to 45 s.", "Our DFT code, r²SCAN relaxation (4 atoms, 540 k-points, 7 steps): 20 s on 4 vCPUs (Intel Xeon).", "Our DFT code, r²SCAN relaxation (4 atoms, 3,000 k-points, 6 steps): 28 s on 16 vCPUs (Intel Xeon).", "Our DFT code, r²SCAN single point with band energies (4 atoms, 648 k-points, bands at 508 k-points): 21 s on 4 vCPUs (Intel Xeon).", "Our DFT code, r²SCAN single point with density of states (4 atoms, 2,662 k-points): 26 s on 4 vCPUs (AMD EPYC).", "Our DFT code, r²SCAN+SOC single point with density of states (4 atoms, 2,662 k-points): 48 s on 16 vCPUs (Intel Xeon).", "Together these used 29 vCPU-minutes."]}}